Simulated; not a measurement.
{"material": "amorphous Zn₆₃Sn₂₆In₁₁ oxide", "nominal_atomic_percent": {"In": 4.75, "O": 56.8, "Sn": 11.23, "Zn": 27.21}, "how_its_cells_were_made": "The learned potential PET-MAD-S 1.6 cooled 6 melts of about 100 atoms (starting temperature 3200 to 4000 K) at 71 to 88 K/ps, with its pressure corrected to DFT's, to 45% of their starting temperature, and then to 300 K in a few ps. VASP, in r²SCAN+rVV10 without spin, then relaxed each glass's atoms and volume at 0 K. Springs kept the hot anions from pairing. So fast a quench leaves more disorder than a real glass has, and the composition may really crystallise or unmix.", "cells": 6, "density": {"method": "The volume that VASP's r²SCAN+rVV10 gave after the learned potential's quench.", "known_error": "It was 4% from the measured density (root mean square) in 45 oxide glasses and dense films.", "g_per_cm3": 6.1}, "thermal_conductivity": {"method": "Calculated by the harmonic theory of Allen and Feldman, in r²SCAN+rVV10 without spin, by our plane-wave PAW DFT code. That relaxed each cell's atoms again at its volume, to 0.003 eV/Å, and found its force constants by perturbation theory, at 500 eV and Γ. They were interpolated to 4×4×4 wavevectors, with the long-ranged forces of the Born charges. A mode's diffusivity sums its couplings to the others by the heat flux, and we gave that sum's delta function a Gaussian's standard deviation of 0.94 to 1 meV, which is four spacings of the lower half of the modes. The modes have Bose–Einstein statistics, and the structure is frozen at every temperature. Anharmonicity, the long free paths of sound waves, any electrons' heat and a film's interfaces are left out.", "known_error": "It usually reads low, and it failed its check on films. For about 55 bulk oxide glasses at room temperature, it gave a median 0.8 of the measured value, and 0.65 to 1.1 for eight in ten. About a quarter of those were measured as diffusivities, which we multiplied by our own heat capacities. For 19 oxide and nitride films the median was 0.8 too, but that range was 0.5 to 1.6, and it predicted the changes between one laboratory's films no better than assuming none. In–Zn and In–Ga–Zn oxides read 0.45 to 0.75, and no oxide of Hf or Zr could be checked. Other temperatures are nearly unchecked, and the cold values can be much lower still, as Si₃N₄'s was at 100 K.", "numerical_tests": "In tests on three to fourteen oxide cells each, other k-points, a higher cutoff or HSE06 moved the value at 300 K by under 2%. Twice the atoms moved Al₂O₃'s by 2%, and SiO₂'s by −1 ± 8%. VASP's force constants, with our own sum, agreed within 3% in two cells.", "at_300_k_w_per_m_k": 0.795, "its_standard_error_over_the_cells": 0.02, "by_cell_at_300_k_w_per_m_k": {"1": 0.75, "2": 0.819, "3": 0.808, "4": 0.82, "5": 0.842, "6": 0.731}, "thermal_diffusivity_at_300_k_mm2_per_s": 0.301, "by_temperature_w_per_m_k": {"100 K": 0.462, "150 K": 0.598, "200 K": 0.69, "250 K": 0.752, "300 K": 0.795, "400 K": 0.846, "500 K": 0.874, "600 K": 0.89}}, "minimum_thermal_conductivity": {"method": "Cahill and Pohl's formula, for comparison, with the speeds of sound from Voigt's averages of VASP's r²SCAN+rVV10 elastic constants. For those a learned potential proposed how the ions follow a strain.", "known_error": "For about 75 oxides and nitrides, the value at 300 K was a median 1.0 times the measured one, and 0.7 to 1.6 for eight in ten. Such cells' Young's moduli average about a fifth under the measured ones, so the speeds are probably a tenth low.", "longitudinal_and_transverse_speeds_km_per_s": [5.1, 2.54], "at_300_k_w_per_m_k": 0.94, "at_high_temperature_w_per_m_k": 1.1}, "thermodynamics": {"method": "Our harmonic sums over the same r²SCAN+rVV10 modes of our DFT code, at constant volume.", "known_error": "They weren't checked against measurements. They leave out anharmonicity, expansion, the glass transition and the configurational entropy.", "heat_capacity_j_per_g_k": {"100 K": 0.199, "150 K": 0.286, "200 K": 0.351, "250 K": 0.398, "300 K": 0.432, "400 K": 0.474, "500 K": 0.497, "600 K": 0.511}, "vibrational_entropy_at_300_k_j_per_k_and_mole_of_atoms": 22.4, "zero_point_energy_mev_per_atom": 61.0}, "vibrations": {"method": "Our sums over the same harmonic r²SCAN+rVV10 modes and Allen–Feldman diffusivities of our DFT code, with the cells pooled. A participation ratio is 1 where all atoms share a mode's energy equally.", "known_error": "They weren't checked against measurements. In four cells of various glasses, VASP's wavenumbers agreed within about 5 cm⁻¹ (root mean square). So small a cell describes the lowest band poorly, and overstates a localised mode's participation ratio.", "columns": ["per cent of the modes", "their mean diffusivity in mm²/s", "per cent of the conductivity at 300 K", "their mean participation ratio at Γ", "per cent of the infrared intensity at Γ, by the Born charges of every cell"], "by_wavenumber_per_cm": {"0 to 50": [1.8, 0.832, 6.4, 0.24, 0.2], "50 to 100": [10.0, 0.437, 18.2, 0.3, 1.4], "100 to 150": [13.2, 0.386, 20.7, 0.34, 2.5], "150 to 200": [9.9, 0.367, 14.4, 0.38, 3.9], "200 to 250": [8.9, 0.292, 9.9, 0.38, 5.4], "250 to 300": [7.2, 0.197, 5.1, 0.35, 6.7], "300 to 350": [6.0, 0.176, 3.6, 0.25, 11.1], "350 to 400": [5.7, 0.194, 3.6, 0.23, 15.2], "400 to 450": [6.2, 0.235, 4.4, 0.24, 16.8], "450 to 500": [6.9, 0.235, 4.5, 0.25, 12.6], "500 to 550": [6.7, 0.228, 3.9, 0.25, 8.5], "550 to 600": [6.0, 0.211, 2.9, 0.22, 6.5], "600 to 650": [5.3, 0.16, 1.8, 0.16, 4.0], "650 to 700": [3.9, 0.096, 0.7, 0.09, 3.4], "700 to 750": [1.9, 0.034, 0.1, 0.04, 1.4], "750 to 800": [0.5, 0.015, 0.0, 0.03, 0.4]}}, "dielectric_response": {"method": "Perturbation theory in r²SCAN+rVV10 by our DFT code, on a shifted 2×2×2 mesh, with the ions' part from the harmonic modes at Γ. One soft mode can dominate that part in a cell, so these are medians over every cell.", "known_error": "These weren't themselves checked against measurements. In 356 oxide cells both constants were a median 2% above those of a method in VASP, whose static constant erred by about 25% against measured oxides. That one was 1.6 to 1.8 times too high for five of nine films with much La or Zr, and only 0.4 to 0.6 of the four highest measured constants, those of Nb₂O₅, SrTa₂O₆, LaLuO₃ and a bismuth borate.", "electronic_dielectric_constant": 4.33, "static_dielectric_constant": 15.0, "mean_born_charges_e": {"In": 3.26, "O": -2.08, "Sn": 3.91, "Zn": 2.15}}, "run_times": ["r²SCAN+rVV10 relaxation, perturbation theory with a field and Allen–Feldman sums in our DFT code, 6 runs (97 to 102 atoms): 566 to 757 s each on 16 vCPUs (AMD EPYC)."]}